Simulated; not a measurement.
{"formula": "CuI", "space_group": "F-43m", "property": "a first look at the mean thermal expansion and, from orthorhombic up, each axis's", "method": {"name": "quasi-harmonic phonons in a learned potential, starting from the crystal as relaxed in r²SCAN+rVV10", "program": "the learned potential PET-OMat", "settings": {"potential": "PET-OMat"}, "run_in": "PET-OMat", "by_quantity": ["bulk modulus: PET-OMat, Reuss's bound at 300 K, on a structure that the potential relaxed and DFT didn't", "Grüneisen parameter, linear thermal expansion: PET-OMat, quasi-harmonic to first order, on a structure that the potential relaxed and DFT didn't, at 300 K", "heat capacity: PET-OMat, quasi-harmonic to first order, at constant pressure, on a structure that the potential relaxed and DFT didn't, at 300 K", "mean linear thermal expansion: PET-OMat, quasi-harmonic to first order, on a structure that the potential relaxed and DFT didn't"], "in_general": "The potential, not DFT, relaxes the crystal, whose phonons are calculated with it pulled and pushed. Grüneisen's relation gives the expansion, at the volume of 0 K. A potential's phonons can change erratically with strain. Which axis expands most is often wrong. The potential gives the forces and stresses. Our own scripts relax the crystal and take its compliance and force constants by finite differences, phonopy interpolates those, and the scripts sum over the modes.", "caveats": ["This first-order formula was chosen here over the full quasi-harmonic one because it matched measured expansions better, and this crystal may have been among those compared."]}, "notes": ["Thermal expansion, quasi-harmonic to first order, in the learned potential PET-OMat, which learned PBE. The potential itself relaxed the crystal, to 27.81 Å³ per atom, and every value here is for that structure, which DFT didn't relax. The phonons are on a dense mesh, with the crystal pulled and pushed a little. It leaves out electrons, spins, defects, melting and other changes of phase, and any anharmonicity beyond the modes' shift with strain."], "structure": {"cell": {"a": 5.981}, "sites": [["Cu", "4a", 0, 0, 0], ["I", "4c", 0.25, 0.25, 0.25]], "relaxed_in": "r²SCAN+rVV10", "starting_structure": "a measured one from the Crystallography Open Database"}, "values": {"mean_linear_thermal_expansion_at_300_K_by_a_learned_potential_in_10⁻⁶/K": 12.7, "mean_linear_thermal_expansion_from_300_to_1000_K_by_a_learned_potential_in_10⁻⁶/K": 13.1, "mean_Grüneisen_parameter_at_300_K_by_a_learned_potential": 1.07, "thermal_pressure_coefficient_at_300_K_by_a_learned_potential_in_MPa/K": 1.56, "Reuss_bulk_modulus_at_300_K_by_a_learned_potential_in_GPa": "39.5 (and 41.9 at 0 K without vibrations)", "heat_capacity_at_constant_pressure_at_300_K_by_a_learned_potential_in_J/(K·mol_of_atoms)": 24.7, "thermal_expansion_along_a_at_300_K_by_a_learned_potential_in_10⁻⁶/K": 12.7, "thermal_expansion_along_b_at_300_K_by_a_learned_potential_in_10⁻⁶/K": 12.7, "thermal_expansion_along_c_at_300_K_by_a_learned_potential_in_10⁻⁶/K": 12.7}, "notes_on_the_results": {"notes": ["At 300 K the mean linear coefficient is 12.7 × 10⁻⁶/K. The mean coefficient is 8.9 at 100 K, 12.0 at 200 K, 12.9 at 400 K, 13.0 at 500 K, 13.1 at 700 K, 13.2 at 1000 K and 13.2 at 1300 K, and averages 13.1 from 300 to 1000 K. The modes and the stiffness are kept as at 0 K, so a real crystal's coefficient usually rises further when hot.", "At 300 K the coefficient is the mean Grüneisen parameter, 1.07, times the heat capacity, 1.45 J/(K cm³), over three times the bulk modulus, 41.0 GPa by Reuss's bound, all at the volume that zero-point motion gives at 0 K. The first two multiply to the thermal pressure coefficient, by which the pressure rises at fixed volume: 1.56 MPa/K.", "The lowest third of the modes, at 40 cm⁻¹ on average and with 51% of their kinetic energy on I, have a Grüneisen parameter of −1.50, and add −6.0 × 10⁻⁶/K to the mean coefficient. For the middle third (109 cm⁻¹, 54% on Cu) those are 2.04 and 8.0, and for the highest (134 cm⁻¹, 52% on I) 2.76 and 10.7.", "Modes with a negative Grüneisen parameter, which stiffen as the crystal swells, take 6.1 × 10⁻⁶/K from the mean coefficient, which is 33% of what the rest adds. They lie at 38 cm⁻¹ on average, with 52% of their kinetic energy on I.", "Zero-point motion changes the static crystal's volume by +0.47%, and warming to 300 K by a further +0.77%. That takes the bulk modulus from the static crystal's 41.9 GPa to 39.5. The heat capacity at 300 K is 24.4 J/(K·mol of atoms) at constant volume, and 24.7 at constant pressure."]}, "run_times": {"this_calculation": ["The learned potential PET-OMat, relaxation (2 atoms): 8 s on 4 vCPUs (AMD EPYC).", "The learned potential PET-OMat, relaxation, and quasi-harmonic phonons in supercells (2-atom unit cell): 20 s on 4 vCPUs (AMD EPYC).", "Together these used 1.9 vCPU-minutes."]}}